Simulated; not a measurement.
{"series": "Exchange of hydroxide, oxide or water for Cl⁻, and a proton, to give Hf(IV) with n × chloride, at a net charge of −2", "what_changes": "the number of ligands, n", "about": "These values are gathered from the members' own records, and the series may have further members that aren't given here. A pair of members is compared in the methods that have both. The methods disagree on it if two put it in opposite orders, each by more than any stated margin, and it's otherwise too close to tell if one is within that margin. Signs are counted likewise. A percentage is null where the mean size is within the margin. Agreement between methods doesn't show that they're right.", "quantities": [{"quantity": "log₁₀ K of exchange, with 12 outer waters", "methods_and_checks": ["Single points in def2-TZVPD and SMD water, with any CCSD(T) in a local approximation (DLPNO) and near its basis limit, on B3LYP-D4's structures and vibrations of the lowest forms that a learned potential proposed, at 25 °C. Any CCSD(T) has ωB97M-V's outer waters. All methods share their arrangements, which scatter by about 6 kJ/mol a solute, so small differences between members may be chance. We found too few measured constants of this sort to check it. As a rough guide, this is the check of our binding constants. Against 553 binding constants that were measured, or follow from measured constants, ωB97M-V's values with 12 outer waters were 2.5 powers of ten off on average (50% of their mean size), with a mean error of +1.8."], "members": [{"member": "n = 1", "note": "[Hf(OH)₆]²⁻ + Cl⁻ + H⁺ ⇌ [HfCl(OH)₅]²⁻ + H₂O. Its record lists a doubt.", "ωB97M-V": 5.5, "PBE0-D3(BJ)": 5.0, "r²SCAN-D4": 3.9, "CCSD(T)": 6.7}, {"member": "n = 2", "note": "[HfCl(OH)₅]²⁻ + Cl⁻ + H⁺ ⇌ [HfCl₂(OH)₄]²⁻ + H₂O.", "ωB97M-V": 2.4, "PBE0-D3(BJ)": 1.6, "r²SCAN-D4": 0.1, "CCSD(T)": 3.8}, {"member": "n = 3", "note": "[HfCl₂(OH)₄]²⁻ + Cl⁻ + H⁺ ⇌ [HfCl₃(OH)₃]²⁻ + H₂O.", "ωB97M-V": 2.6, "PBE0-D3(BJ)": 1.8, "r²SCAN-D4": 1.5, "CCSD(T)": 4.0}, {"member": "n = 4", "note": "[HfCl₃(OH)₃]²⁻ + Cl⁻ + H⁺ ⇌ [HfCl₄(OH)₂]²⁻ + H₂O.", "ωB97M-V": 1.3, "PBE0-D3(BJ)": 0.6, "r²SCAN-D4": -1.2, "CCSD(T)": 2.6}], "agreement": {"margin": 0.5, "all methods": {"on_each_member's_sign": {"agree": 2, "disagree": 1, "too_close_to_tell": 1}, "on_each_pair's_order": {"agree": 5, "disagree": 0, "too_close_to_tell": 1}}, "PBE0-D3(BJ) against ωB97M-V": {"on_each_member's_sign": {"agree": 4, "disagree": 0}, "on_each_pair's_order": {"agree": 5, "disagree": 0, "too_close_to_tell": 1}, "mean_difference": -0.7, "mean_absolute_difference_as_percent_of_the_mean_size": 23.7, "mean_absolute_difference_in_changes_between_members_as_percent_of_their_mean_size": 7.8}, "r²SCAN-D4 against ωB97M-V": {"on_each_member's_sign": {"agree": 2, "disagree": 1, "too_close_to_tell": 1}, "on_each_pair's_order": {"agree": 5, "disagree": 0, "too_close_to_tell": 1}, "mean_difference": -1.88, "mean_absolute_difference_as_percent_of_the_mean_size": 63.6, "mean_absolute_difference_in_changes_between_members_as_percent_of_their_mean_size": 38.3}, "CCSD(T) against ωB97M-V": {"on_each_member's_sign": {"agree": 4, "disagree": 0}, "on_each_pair's_order": {"agree": 5, "disagree": 0, "too_close_to_tell": 1}, "mean_difference": 1.32, "mean_absolute_difference_as_percent_of_the_mean_size": 44.9, "mean_absolute_difference_in_changes_between_members_as_percent_of_their_mean_size": 5.5}}}, {"quantity": "log₁₀ K of exchange, with no outer waters", "methods_and_checks": ["Single points in def2-TZVPD and SMD water, with any CCSD(T) in a local approximation (DLPNO) and near its basis limit, on B3LYP-D4's structures and vibrations of the lowest forms that a learned potential proposed, at 25 °C. Each species' form was chosen by ωB97M-V, allowing for outer waters, and so needn't be its lowest without them, or in another method. We found too few measured constants of this sort to check it. As a rough guide, this is the check of our binding constants. Against 553 binding constants that were measured, or follow from measured constants, ωB97M-V's values with no outer waters were 9.3 powers of ten off on average (185% of their mean size), with a mean error of +9.3."], "members": [{"member": "n = 1", "note": "[Hf(OH)₆]²⁻ + Cl⁻ + H⁺ ⇌ [HfCl(OH)₅]²⁻ + H₂O. Its record lists a doubt.", "ωB97M-V": 13.4, "PBE0-D3(BJ)": 16.9, "r²SCAN-D4": 15.5, "LC-ωPBE-D3(BJ)": 16.7, "CCSD(T)": 16.2}, {"member": "n = 2", "note": "[HfCl(OH)₅]²⁻ + Cl⁻ + H⁺ ⇌ [HfCl₂(OH)₄]²⁻ + H₂O.", "ωB97M-V": 11.6, "PBE0-D3(BJ)": 15.0, "r²SCAN-D4": 13.7, "LC-ωPBE-D3(BJ)": 15.0, "CCSD(T)": 14.6}, {"member": "n = 3", "note": "[HfCl₂(OH)₄]²⁻ + Cl⁻ + H⁺ ⇌ [HfCl₃(OH)₃]²⁻ + H₂O.", "ωB97M-V": 9.4, "PBE0-D3(BJ)": 12.8, "r²SCAN-D4": 11.3, "LC-ωPBE-D3(BJ)": 12.9, "CCSD(T)": 12.5}, {"member": "n = 4", "note": "[HfCl₃(OH)₃]²⁻ + Cl⁻ + H⁺ ⇌ [HfCl₄(OH)₂]²⁻ + H₂O.", "ωB97M-V": 8.1, "PBE0-D3(BJ)": 11.4, "r²SCAN-D4": 9.9, "LC-ωPBE-D3(BJ)": 11.5, "CCSD(T)": 11.0}], "agreement": {"margin": 0.5, "all methods": {"on_each_member's_sign": {"agree": 4, "disagree": 0}, "on_each_pair's_order": {"agree": 6, "disagree": 0}}, "PBE0-D3(BJ) against ωB97M-V": {"on_each_member's_sign": {"agree": 4, "disagree": 0}, "on_each_pair's_order": {"agree": 6, "disagree": 0}, "mean_difference": 3.4, "mean_absolute_difference_as_percent_of_the_mean_size": 32.0, "mean_absolute_difference_in_changes_between_members_as_percent_of_their_mean_size": 3.3}, "r²SCAN-D4 against ωB97M-V": {"on_each_member's_sign": {"agree": 4, "disagree": 0}, "on_each_pair's_order": {"agree": 6, "disagree": 0}, "mean_difference": 1.98, "mean_absolute_difference_as_percent_of_the_mean_size": 18.6, "mean_absolute_difference_in_changes_between_members_as_percent_of_their_mean_size": 6.1}, "LC-ωPBE-D3(BJ) against ωB97M-V": {"on_each_member's_sign": {"agree": 4, "disagree": 0}, "on_each_pair's_order": {"agree": 6, "disagree": 0}, "mean_difference": 3.4, "mean_absolute_difference_as_percent_of_the_mean_size": 32.0, "mean_absolute_difference_in_changes_between_members_as_percent_of_their_mean_size": 3.3}, "CCSD(T) against ωB97M-V": {"on_each_member's_sign": {"agree": 4, "disagree": 0}, "on_each_pair's_order": {"agree": 6, "disagree": 0}, "mean_difference": 2.95, "mean_absolute_difference_as_percent_of_the_mean_size": 27.8, "mean_absolute_difference_in_changes_between_members_as_percent_of_their_mean_size": 5.5}}}, {"quantity": "the product's shortest bond from the centre to that ligand, in Å", "methods_and_checks": ["B3LYP-D4 in C-PCM water, with no outer waters. Each species' form was chosen by ωB97M-V, allowing for outer waters, and so needn't be its lowest without them, or in another method."], "members": [{"member": "n = 1", "note": "In [HfCl(OH)₅]²⁻.", "B3LYP-D4": 2.704}, {"member": "n = 2", "note": "In [HfCl₂(OH)₄]²⁻.", "B3LYP-D4": 2.653}, {"member": "n = 3", "note": "In [HfCl₃(OH)₃]²⁻.", "B3LYP-D4": 2.604}, {"member": "n = 4", "note": "In [HfCl₄(OH)₂]²⁻.", "B3LYP-D4": 2.549}]}]}